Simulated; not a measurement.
{"material": "amorphous Hf₈₀Ti₂₀ oxide", "family": "amorphous high-κ oxides", "design": {"base": "Hf", "second": "Ti", "second_percent": 20, "third": null, "third_percent": 0, "fourth": null, "fourth_percent": 0, "nitrogen": 0}, "nominal_atomic_percent": {"Hf": 26.67, "O": 66.67, "Ti": 6.67}, "method": "One cell of this glass, which learned potentials quenched from the melt and DFT then relaxed. One cell's values scatter about the glass's. Springs kept the hot anions from pairing. So fast a quench leaves more disorder than a real glass has, and the composition may really crystallise or unmix. VASP then calculated the cells in r²SCAN+rVV10 at one k-point, without spin. A cell counts as relaxed if no force is over 0.15 eV/Å. A learned potential proposes how the ions follow a strain or a field, and directions in which it slides are pinned. That can leave one cell's modulus a fifth too high. The moduli are Voigt's averages, an upper bound. Neighbours are counted within 1.32 times the cation's usual distance to its three nearest anions, and their means are over the cations. The mean bond length averages each kind of bond's median. The formation energy is from the elements' crystals and molecules, whose runs had their own cutoff and k-meshes, with no correction. The electrons' responses are plain r²SCAN's. The spectrum is of independent electrons on a finer mesh, with the empty bands raised by HSE06's shift. Tauc's line is fitted where α is 30,000 to 200,000 per cm, and no gap is given where it ends well below the cells' lowest transitions. The index is at 633 nm, from ε∞ in a finite field, with that spectrum's dispersion.", "check_against_measurements": {"summary": "Against measurements on dense films and bulk glasses of oxides and oxynitrides, this method's mean error, and its root-mean-square error in a change, were: density 1% low and 5% (45 cases); Young's modulus 18% low and 21% (29 cases); index 1% high and 3% (34 cases); dielectric constant κ 3% low and 37% (76 cases); Tauc gap 13% low and 23% (31 cases, and 1 with no value). Over amorphous materials of all sorts, they were 1% high and 2% for 50 bond lengths, and 1% high and 13% for 53 coordination numbers. No formation energy or thermal conductivity was compared.", "properties": {"density": {"bar": "met", "least_change_taken_as_resolved": "12%"}, "Young's modulus": {"bar": "missed, with an error in a change of 21% (23% among films), against a bar of 11% and 64% for predicting no change", "least_change_taken_as_resolved": "26%"}, "refractive index": {"bar": "missed, with an error in a change of 4.1% among films, against a bar of 3.5% and 19% for predicting no change", "least_change_taken_as_resolved": "7%"}, "dielectric constant κ": {"bar": "missed, with an error in a change of 37% (45% among films), against a bar of 15% and 90% for predicting no change", "least_change_taken_as_resolved": "57%"}, "Tauc gap": {"bar": "missed, with an error in a change of 23%, against a bar of 9% and 39% for predicting no change", "least_change_taken_as_resolved": "26%"}, "mean bond length": {"bar": "missed, with an error in a change of 2.7% among films, against a bar of 2% and 22% for predicting no change", "least_change_taken_as_resolved": "4%"}, "mean coordination number": {"bar": "missed, with an error in a change of 13% (15% among films), against a bar of 10% and 69% for predicting no change", "least_change_taken_as_resolved": "17%"}}}, "atoms_in_the_cell": {"Hf": 27, "O": 66, "Ti": 6}, "density_g_per_cm3": 8.437, "youngs_modulus_gpa": 110.912, "mean_coordination": 6.152, "mean_bond_length_angstrom": 2.062, "formation_energy_ev_per_atom": -3.629, "static_dielectric_constant": 22.997, "refractive_index": 2.135, "tauc_gap_ev": 4.549, "bulk_modulus_gpa": 126.753, "shear_modulus_gpa": 40.952, "electronic_dielectric_constant": 4.402, "hse06_gap_between_levels_at_gamma_ev": 4.288, "failures": [], "structure_from_the_learned_potential": {"cubic_cell_side_angstrom": 10.74, "positions_angstrom": {"Hf": [[6.327, 8.736, 7.844], [5.742, 0.089, 5.228], [5.555, 3.011, 4.257], [2.965, 9.269, 3.63], [3.153, 5.639, 4.016], [2.306, 9.817, 10.596], [8.138, 6.772, 1.936], [9.284, 3.167, 2.503], [9.614, 8.778, 9.731], [0.674, 6.045, 9.49], [5.231, 4.641, 0.963], [7.38, 1.776, 7.543], [10.622, 8.641, 4.306], [3.91, 0.792, 8.312], [5.293, 9.068, 0.975], [5.856, 6.1, 6.355], [7.853, 10.624, 2.154], [2.031, 3.931, 1.425], [4.385, 1.48, 1.544], [7.723, 5.676, 9.817], [4.15, 7.056, 9.229], [9.87, 1.17, 10.425], [1.021, 0.887, 2.484], [2.396, 4.397, 7.412], [9.588, 6.996, 6.931], [5.294, 3.765, 8.681], [0.9, 9.751, 7.217]], "O": [[8.866, 7.179, 0.042], [2.125, 7.355, 3.161], [10.074, 7.439, 2.516], [3.87, 3.867, 4.503], [6.681, 4.507, 5.031], [6.564, 8.173, 5.911], [2.012, 5.654, 5.715], [10.679, 0.553, 6.073], [5.419, 10.462, 7.367], [2.537, 2.163, 2.297], [1.018, 9.468, 2.594], [3.772, 0.532, 10.297], [3.454, 8.124, 0.146], [9.488, 5.76, 8.825], [3.586, 5.22, 2.037], [3.455, 2.785, 8.165], [7.745, 0.195, 6.136], [8.668, 1.638, 1.279], [6.025, 0.233, 1.215], [2.167, 0.492, 4.126], [5.766, 1.981, 5.995], [7.212, 8.707, 1.597], [6.447, 6.288, 0.794], [2.391, 6.36, 8.48], [6.641, 4.02, 10.257], [6.348, 6.36, 8.585], [4.33, 5.207, 9.925], [4.436, 4.903, 7.179], [8.298, 8.381, 8.273], [8.754, 2.492, 6.123], [5.728, 1.801, 8.791], [0.958, 0.485, 0.46], [4.656, 7.641, 7.404], [10.575, 10.421, 8.905], [5.71, 3.109, 2.185], [8.724, 1.744, 8.981], [10.622, 1.902, 3.814], [0.184, 2.849, 1.249], [8.609, 4.81, 1.597], [4.768, 6.609, 4.727], [7.899, 6.092, 6.48], [2.553, 9.719, 8.615], [0.232, 7.838, 8.279], [9.909, 8.889, 6.181], [1.591, 8.982, 5.321], [3.783, 3.143, 0.443], [10.12, 4.909, 6.582], [9.363, 4.298, 4.253], [5.622, 8.672, 9.743], [2.351, 0.681, 6.835], [6.763, 9.857, 3.798], [1.144, 4.22, 8.98], [7.074, 3.827, 7.593], [4.383, 9.424, 4.983], [9.395, 10.228, 3.627], [4.668, 8.219, 2.704], [10.433, 6.73, 4.992], [7.285, 6.939, 3.694], [9.017, 10.168, 0.332], [4.909, 1.137, 3.64], [3.417, 10.276, 1.772], [7.922, 1.733, 3.67], [0.73, 8.307, 0.055], [1.355, 3.265, 5.978], [1.31, 4.627, 3.291], [1.094, 5.776, 0.74]], "Ti": [[1.399, 1.502, 5.503], [0.359, 4.941, 4.983], [0.936, 7.43, 1.71], [8.38, 4.304, 5.898], [5.987, 8.11, 4.086], [9.013, 0.919, 4.981]]}}, "structure_relaxed_by_dft": {"cubic_cell_side_angstrom": 10.664, "positions_angstrom": {"Hf": [[6.237, 8.596, 7.768], [5.746, 0.043, 5.134], [5.549, 2.952, 4.198], [2.993, 9.233, 3.592], [3.062, 5.462, 3.925], [2.308, 9.748, 10.552], [8.187, 6.775, 1.877], [9.3, 3.196, 2.505], [9.543, 8.826, 9.689], [0.483, 6.107, 9.603], [5.25, 4.743, 0.993], [7.225, 1.753, 7.515], [10.549, 8.642, 4.278], [3.873, 0.722, 8.218], [5.317, 8.941, 0.954], [5.75, 5.923, 6.367], [7.834, 10.583, 2.134], [2.09, 3.899, 0.814], [4.47, 1.486, 1.422], [7.631, 5.676, 9.657], [3.914, 7.101, 9.091], [9.822, 1.292, 10.389], [1.137, 0.991, 2.419], [2.283, 4.364, 7.473], [9.493, 6.953, 6.891], [5.089, 3.679, 8.806], [0.912, 9.667, 7.172]], "O": [[9.055, 7.037, 10.625], [2.151, 7.32, 3.176], [10.035, 7.493, 2.516], [3.814, 3.727, 4.45], [6.618, 4.44, 5.045], [6.547, 7.986, 5.868], [2.012, 5.571, 5.703], [10.629, 0.544, 5.99], [5.433, 10.376, 7.291], [2.608, 2.249, 1.948], [1.071, 9.477, 2.573], [3.691, 0.559, 10.194], [3.357, 8.019, 0.244], [9.433, 5.48, 8.795], [3.462, 5.055, 1.921], [3.302, 2.699, 8.138], [7.702, 0.174, 6.079], [8.587, 1.719, 1.298], [6.038, 0.194, 1.121], [2.282, 0.612, 4.047], [5.688, 1.922, 5.944], [7.29, 8.66, 1.465], [6.471, 6.369, 0.706], [2.156, 6.287, 8.438], [6.586, 4.064, 10.212], [6.21, 6.4, 8.487], [4.225, 5.337, 9.945], [4.262, 4.839, 7.266], [8.198, 8.266, 8.302], [8.693, 2.464, 6.186], [5.619, 1.739, 8.79], [0.949, 0.48, 0.441], [4.52, 7.583, 7.269], [10.549, 10.398, 8.828], [5.681, 3.151, 2.151], [8.597, 1.684, 8.939], [10.61, 1.93, 3.754], [0.201, 2.841, 1.138], [8.584, 4.81, 1.592], [4.713, 6.436, 4.675], [7.814, 5.989, 6.545], [2.59, 9.498, 8.563], [0.142, 7.774, 8.27], [9.848, 8.85, 6.172], [1.604, 8.989, 5.259], [4.073, 3.129, 0.132], [10.078, 4.903, 6.605], [9.251, 4.256, 4.286], [5.415, 8.666, 9.622], [2.329, 0.603, 6.793], [6.726, 9.68, 3.711], [1.374, 4.173, 9.492], [6.866, 3.801, 7.607], [4.382, 9.308, 4.972], [9.323, 10.194, 3.62], [4.651, 8.121, 2.672], [10.317, 6.729, 4.96], [7.223, 6.803, 3.58], [9.026, 10.188, 0.394], [4.956, 1.085, 3.522], [3.455, 10.223, 1.731], [7.848, 1.753, 3.686], [0.727, 8.243, 0.023], [1.304, 3.204, 6.065], [1.173, 4.62, 3.342], [1.056, 5.778, 0.875]], "Ti": [[1.42, 1.507, 5.459], [0.356, 4.967, 4.946], [1.0, 7.435, 1.732], [8.333, 4.259, 5.919], [5.923, 7.924, 4.079], [8.964, 0.949, 4.987]]}}, "run_times": ["melt and quench on the learned potential PET-MAD-S 1.6 (with VASP's single points, to correct its pressure), 6 runs (99 to 102 atoms): 4,249 to 9,764 s each on 4 vCPUs (AMD EPYC, Intel Xeon).", "r²SCAN+rVV10 relaxation in VASP, 6 runs (99 to 102 atoms): 347 to 1,188 s each on 16 vCPUs (AMD EPYC, Intel Xeon).", "r²SCAN response to a field in VASP, 4 runs (99 to 102 atoms): 1,578 to 2,287 s each on 16 vCPUs (AMD EPYC).", "r²SCAN+rVV10 force constants in VASP, 4 runs (99 to 102 atoms): 641 to 985 s each on 16 vCPUs (Intel Xeon).", "r²SCAN+rVV10 elastic constants in VASP, 6 runs (99 to 102 atoms): 1,037 to 2,859 s each on 16 vCPUs (AMD EPYC, Intel Xeon).", "HSE06 levels in VASP, 4 runs (99 to 102 atoms): 203 to 519 s each on 16 vCPUs (AMD EPYC, Intel Xeon).", "r²SCAN optical spectrum in VASP, 4 runs (99 to 102 atoms): 660 to 1,382 s each on 16 vCPUs (AMD EPYC, Intel Xeon)."]}